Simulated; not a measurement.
{"formula": "ErPO4", "space_group": "I4_1/amd", "property": "the optical frequencies, with the atoms that move in each", "method": {"name": "lattice dynamics at Γ, starting from the crystal as relaxed in r²SCAN+rVV10", "program": "our DFT code", "run_in": "r²SCAN+rVV10", "as_run": ["Our DFT code calculated the vibrations at Γ from displacements in r²SCAN+rVV10, for the relaxed crystal."], "in_general": "The harmonic frequencies at the zone centre of the primitive cell are calculated in the ground state's own method and magnetic order, for a metal or an insulator. They leave out the longitudinal shift, anharmonicity and the rest of the zone, so they can't show that a crystal is stable. Against 15 or more crystals' measurements, r²SCAN's and HSE06's highest frequency was typically 2 or 3% off, more if soft. Our DFT code gives the force constants, or VASP the forces on displaced atoms, from which our own scripts take them. The scripts impose the crystal's symmetry and the acoustic sum rule, and find the modes.", "caveats": ["Our PAW files hold the 4f electrons of Er in the core, as those of a trivalent ion, so its 4f moments and levels are left out unless a method treats that shell by name."]}, "notes": ["Our DFT code calculated the vibrations at Γ from displacements in r²SCAN+rVV10, for the relaxed crystal."], "structure": {"origin_choice": 2, "cell": {"a": 6.807, "c": 5.964}, "sites": [["Er", "4a", 0, 0.75, 0.125], ["P", "4b", 0, 0.25, 0.375], ["O", "16h", 0, 0.0734, 0.2137]], "relaxed_in": "r²SCAN+rVV10", "starting_structure": "a measured one from the Crystallography Open Database"}, "values": {"lowest_optical_vibration_at_Γ_in_cm⁻¹": 111, "highest_vibration_at_Γ_without_the_longitudinal_shift_in_cm⁻¹": 1071}, "notes_on_the_results": {"notes": ["Optical vibrations at Γ in cm⁻¹, each with the element that has the largest share of its kinetic energy: 111 (100% O), 135 (×2, 75% Er), 144 (95% Er), 186 (×2, 75% O), 208 (×2, 50% O), 238 (100% O), 272 (55% O), 310 (×2, 72% O), 316 (66% O), 325 (100% O), 346 (×2, 96% O), 417 (100% O), 486 (100% O), 512 (×2, 71% O), 561 (100% O), 574 (×2, 78% O), 634 (65% O), 658 (70% O), 994 (100% O), 998 (×2, 60% O), 1009 (100% O), 1029 (×2, 60% O), 1069 (56% O), 1071 (61% O). In a polar crystal these are the transverse frequencies.", "Each element's frequency in cm⁻¹, if one of its atoms moved in every primitive cell, all in step, with the other atoms held, as a root mean square over sites and directions: Er 158, P 738 and O 603. The root mean square of all the frequencies at Γ, with the three acoustic ones as zero, is 581 cm⁻¹."]}, "run_times": {"this_calculation": ["Our DFT code, r²SCAN+rVV10 finite-difference Γ-point phonons with their ground state (12 atoms, 4×4×4 k-mesh): 1.8 min on 16 vCPUs (Intel Xeon)."]}}